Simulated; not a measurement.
{"formula": "Pu(BH4)2", "space_group": "R-3m", "property": "phonon spectrum", "method": {"name": "harmonic phonons by finite displacements in r²SCAN", "program": "The DFT code for the forces and phonopy 4.13 for the interpolation, with our own scripts for the force constants and sums", "known_error": "In our tests on crystals that r²SCAN makes magnetic metals, the highest optical frequency at Γ, without any longitudinal shift, was typically 4% from the measured one and at worst 19% (12 crystals), but it gave a stable ferromagnet (hcp Co) a large imaginary mode in two programs."}, "notes": ["The force constants are from frozen waves at 4 distinct wavevectors, on a superlattice that is at least 9 Å across.", "The electrons are smeared by 0.15 eV, which weakens any anomaly that comes from the Fermi surface.", "On a superlattice under 10 Å across the displacements may be off by 5% or more, since it has few of the long waves on which they rest.", "The sums over the modes are given whether or not the crystal survives to each temperature, and leave out anharmonicity, thermal expansion, the electrons' part and the spins' part.", "The k-points can move a metal's low modes far: in our tests a denser mesh raised one by half in one metal, and made a large imaginary one real in another.", "An instability that the Fermi surface causes between the calculated wavevectors could be missed, as could a weak one to a uniform strain.", "The Debye temperature is that of a Debye spectrum with the same mean frequency, and can lie far from the usual one, which rests on the sound waves.", "The dispersion's lines are in the reciprocal axes of the conventional cell, and run from Γ up to the wave that doubles the primitive cell. A point with * is interpolated, which is least sure for the lowest branches, and can make a real mode imaginary. On a superlattice under 10 Å across, a low mode with * can be off by half or more, as one was in our test of HfVGe.", "Wavevectors q are in the reciprocal axes of the conventional cell.", "The vibrations are calculated without spin–orbit coupling, which can shift them with such heavy atoms.", "We haven't tested the vibrations of any compound of Np, Pu, Am or Cm against measurement.", "The remaining notes are on the crystal's structure and ground state.", "A partly filled 5f shell has several states in r²SCAN, and a calculation can end in one that is up to 0.1 eV per atom above the lowest, with another gap and another ranking of the magnetic orders. In our tests, r²SCAN's volumes for metals with moments on plutonium ran from 6% too small to 10% too large.", "The ground state's moments on plutonium are the spins alone, without the orbital moments that spin–orbit coupling brings. The real moments on plutonium, and their order, may be quite different, and in many such metals they vanish.", "DFT can miss strong correlation in the 5f bands of plutonium, so the real states at the Fermi level may be quite different.", "r²SCAN can give a metal moments that are too large, or that the real one lacks, and can choose the wrong order."], "caution": "Some of these results are doubtful; see the notes after them.", "values": {"has_imaginary_modes": false, "highest_frequency_cm-1": 2579, "optical_frequencies_at_gamma_cm-1": [150, 150, 230, 264, 264, 332, 332, 384, 485, 485, 551, 591, 1027, 1051, 1057, 1057, 1084, 1084, 1225, 1225, 1233, 1233, 2268, 2283, 2283, 2288, 2319, 2319, 2530, 2536], "frequencies_at_zone_boundary_cm-1": {"q = (0, 0, 3/2)": [40, 40, 81, 194, 194, 224, 224, 287, 354, 399, 399, 439, 439, 544, 593, 1030, 1056, 1068, 1068, 1072, 1072, 1225, 1225, 1231, 1231, 2271, 2282, 2282, 2290, 2320, 2320, 2520, 2579], "q = (1/2, 0, 1/2)": [43, 55, 67, 173, 258, 258, 281, 306, 306, 380, 398, 444, 458, 546, 603, 1030, 1033, 1068, 1073, 1078, 1088, 1229, 1233, 1236, 1243, 2263, 2269, 2290, 2312, 2320, 2331, 2527, 2536], "q = (0, 1/2, 1)": [52, 56, 76, 202, 221, 242, 243, 302, 309, 372, 431, 442, 465, 539, 604, 1033, 1039, 1065, 1074, 1077, 1080, 1229, 1234, 1235, 1242, 2262, 2265, 2289, 2313, 2315, 2333, 2525, 2545]}, "dispersion_cm-1": {"(ζ, 0, 0)": {"ζ = 0": [0, 0, 0, 150, 150, 230, 264, 264, 332, 332, 384, 485, 485, 551, 591, 1027, 1051, 1057, 1057, 1084, 1084, 1225, 1225, 1233, 1233, 2268, 2283, 2283, 2288, 2319, 2319, 2530, 2536], "ζ = 3/4*": [42, 55, 69, 183, 196, 253, 263, 284, 329, 387, 394, 446, 461, 565, 579, 1030, 1044, 1067, 1070, 1075, 1081, 1228, 1228, 1234, 1236, 2267, 2270, 2286, 2307, 2316, 2327, 2522, 2558], "ζ = 3/2": [52, 56, 76, 202, 221, 242, 243, 302, 309, 372, 431, 442, 465, 539, 604, 1033, 1039, 1065, 1074, 1077, 1080, 1229, 1234, 1235, 1242, 2262, 2265, 2289, 2313, 2315, 2333, 2525, 2545]}, "(ζ, ζ, 0)": {"ζ = 0": [0, 0, 0, 150, 150, 230, 264, 264, 332, 332, 384, 485, 485, 551, 591, 1027, 1051, 1057, 1057, 1084, 1084, 1225, 1225, 1233, 1233, 2268, 2283, 2283, 2288, 2319, 2319, 2530, 2536], "ζ = 1/3*": [54, 60, 66, 205, 235, 247, 283, 299, 304, 366, 431, 440, 458, 573, 574, 1033, 1033, 1068, 1073, 1077, 1085, 1233, 1234, 1235, 1242, 2264, 2264, 2289, 2316, 2323, 2328, 2522, 2542], "ζ = 1/2": [52, 56, 76, 202, 221, 242, 243, 302, 309, 372, 431, 442, 465, 539, 604, 1033, 1039, 1065, 1074, 1077, 1080, 1229, 1234, 1235, 1242, 2262, 2265, 2289, 2313, 2315, 2333, 2525, 2545]}, "(0, 0, ζ)": {"ζ = 0": [0, 0, 0, 150, 150, 230, 264, 264, 332, 332, 384, 485, 485, 551, 591, 1027, 1051, 1057, 1057, 1084, 1084, 1225, 1225, 1233, 1233, 2268, 2283, 2283, 2288, 2319, 2319, 2530, 2536], "ζ = 3/4*": [31, 31, 59, 170, 170, 244, 244, 254, 362, 362, 373, 468, 468, 547, 592, 1028, 1054, 1061, 1061, 1080, 1080, 1225, 1225, 1232, 1232, 2270, 2282, 2282, 2289, 2320, 2320, 2527, 2555], "ζ = 3/2": [40, 40, 81, 194, 194, 224, 224, 287, 354, 399, 399, 439, 439, 544, 593, 1030, 1056, 1068, 1068, 1072, 1072, 1225, 1225, 1231, 1231, 2271, 2282, 2282, 2290, 2320, 2320, 2520, 2579]}}, "density_of_states": {"bin_width_cm-1": 200, "percent_of_modes": [12, 19, 14, 0, 0, 18, 12, 0, 0, 0, 0, 18, 6]}, "mean_frequency_cm-1": 1051, "mean_frequency_by_element_cm-1": {"Pu": 58, "B": 576, "H": 1293}, "debye_temperature_of_the_mean_frequency_K": 2016, "widest_gap_cm-1": 1019, "branch_groups": [{"branches": 3, "range_cm-1": [0, 81], "kinetic_energy_percent": {"Pu": 98}}, {"branches": 10, "range_cm-1": [150, 485], "kinetic_energy_percent": {"H": 54, "B": 45}}, {"branches": 2, "range_cm-1": [539, 604], "kinetic_energy_percent": {"H": 100}}, {"branches": 6, "range_cm-1": [1027, 1088], "kinetic_energy_percent": {"H": 87, "B": 13}}, {"branches": 4, "range_cm-1": [1225, 1243], "kinetic_energy_percent": {"H": 97}}, {"branches": 6, "range_cm-1": [2262, 2333], "kinetic_energy_percent": {"H": 93}}, {"branches": 2, "range_cm-1": [2519, 2579], "kinetic_energy_percent": {"H": 93}}], "zero_point_energy_meV_per_atom": 195.4, "vibrational_free_energy_meV_per_atom": {"50 K": 195, "100 K": 194, "200 K": 188, "298 K": 178, "600 K": 128, "1000 K": 24}, "vibrational_entropy_J_per_K_mol_atoms": {"50 K": 1.6, "100 K": 3.6, "200 K": 7.7, "298 K": 11.3, "600 K": 20.3, "1000 K": 29.4}, "isochoric_heat_capacity_J_per_K_mol_atoms": {"50 K": 2.1, "100 K": 4.2, "200 K": 7.8, "298 K": 10.2, "600 K": 15.7, "1000 K": 19.7}, "isochoric_specific_heat_at_298_K_J_per_g_K": 0.412, "mean_on_site_force_constant_N_per_m": {"Pu": 62, "B": 471, "H": 135}, "rms_displacement_along_one_axis_at_298_K_Å": {"Pu": 0.109, "B": 0.112, "H": 0.178}, "rms_displacement_along_one_axis_at_0_K_Å": {"Pu": 0.036, "B": 0.072, "H": 0.147}, "rms_displacement_by_axis_at_298_K_Å": {"Pu": {"c": 0.098, "perpendicular to c": 0.115}, "B": {"c": 0.099, "perpendicular to c": 0.118}, "H": {"c": 0.176, "perpendicular to c": 0.178}}}, "structure": {"cell": {"a": 4.56, "c": 15.386}, "sites": [["Pu", "3a", 0, 0, 0], ["B", "6c", 0, 0, 0.2344], ["H", "6c", 0, 0, 0.1562], ["H", "18h", 0.1481, 0.8519, 0.2597]], "relaxed_in": "r²SCAN", "starting_structure": "a calculated one from the Alexandria database"}, "ground_state": {"method": "r²SCAN", "program": "dft", "energy_above_hull_meV_per_atom": 48, "magnetic_order": "ferromagnetic", "kind_of_order_is_decided_in_this_method": false}, "notes_on_the_results": {"notes": ["The zone's boundary is listed only where a wave doubles the cell. The softest mode there has 98% of its kinetic energy on Pu, and moves the atoms mostly perpendicular to c. Pu moves furthest.", "It's calculated as a metal, without LO–TO splitting, so if the real crystal has a gap, the top of each band of modes may be too low.", "The forces are those of its calculated ferromagnetic order at 0 K.", "The remaining notes are on the crystal's structure and ground state.", "The magnetic order is undecided, since the lowest states are too close to rank with confidence.", "The gap depends on the order: in r²SCAN and on the same k-points, another state, with opposed spins and no net moment, has a gap of 0.31 eV.", "The ground state's bands, in r²SCAN, touch or overlap only slightly, and that functional can close a real gap.", "Spin–orbit coupling takes the ground state's density of states at the Fermi level from 0.02 to 0.12 per eV per atom."]}, "run_times": {"this_property": ["r²SCAN single point, 38 runs (spin-polarised): from 14 s (11 atoms, 784 k-points) to 3.8 min (22 atoms, 392 k-points) on 16 vCPUs, summing to 76 min.", "phonopy, phonon spectrum and thermal properties from given force constants (11 atoms): 2 s on 4 vCPUs (Intel Xeon).", "phonopy, phonon density of states from given force constants (11 atoms): 2 s on 4 vCPUs (Intel Xeon).", "phonopy, phonon dispersion from given force constants (11 atoms): 2 s on 4 vCPUs (Intel Xeon).", "Together these used 20 vCPU-hours."]}}